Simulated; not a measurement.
{"formula": "RbBSe3", "space_group": "P2_1/c", "property": "spin–orbit splittings at the band edges", "method": {"name": "r²SCAN with spin–orbit coupling", "program": "dft", "known_error": "In our tests on 11 semiconductors with no atom heavier than tellurium, r²SCAN's split-off energies were typically 5% under the measured ones (in Carrier and Wei, arXiv:cond-mat/0403409), while its gaps are usually too narrow, and its spin splittings have had only one test against measurement (Sakano et al., arXiv:1205.3005)."}, "notes": ["The bands, and so the gap, were made self-consistent with spin–orbit coupling, with no atom moved.", "The crystal has an inversion, which with time reversal keeps every level twofold, so no band's spins are split.", "Coordinates of k are in the reciprocal axes of the conventional cell.", "The remaining notes are on the crystal's structure and ground state.", "The gap in r²SCAN+rVV10 is typically 20 to 30% too narrow, by our tests."], "structure": {"cell": {"a": 7.211, "b": 12.312, "c": 6.169, "beta": 105.11}, "sites": [["Rb", "4e", 0.2437, 0.0764, 0.2948], ["B", "4e", 0.1982, 0.7294, 0.1789], ["Se", "4e", 0.0353, 0.6921, 0.8633], ["Se", "4e", 0.2969, 0.5872, 0.3384], ["Se", "4e", 0.4427, 0.6805, 0.6767]], "relaxed_in": "r²SCAN+rVV10", "starting_structure": "a measured one from the Crystallography Open Database"}, "values": {"r²SCAN_gap_without_the_coupling_eV": 1.86, "r²SCAN_gap_with_the_coupling_eV": 1.85, "valence_top_at": "near k = (0.04, 0, −0.12)", "conduction_bottom_at": "near k = (0.17, 0, 0.31)", "valence_spin_splitting_meV": 0, "valence_spin_splitting_coefficient_α_eV_Å": 0, "conduction_spin_splitting_meV": 0, "conduction_spin_splitting_coefficient_α_eV_Å": 0}, "ground_state": {"method": "r²SCAN+rVV10", "program": "dft", "energy_above_hull_meV_per_atom": 0, "magnetic_order": "none"}, "notes_on_the_results": {"notes": ["Without the coupling, neither edge is a threefold level that lies clear of the other bands, so no split-off energy is given."]}, "run_times": {"this_property": ["r²SCAN single point (20 atoms, 18 k-points): 28 s on 4 vCPUs (AMD EPYC).", "r²SCAN single point (20 atoms, 90 k-points): 13 s on 16 vCPUs (AMD EPYC).", "r²SCAN single point with band energies, 3 runs (20 atoms, 18 k-points): from 12 s (bands at 24 k-points) to 17 s (bands at 60 k-points) on 16 vCPUs (AMD EPYC), summing to 42 s.", "r²SCAN single point with band energies (20 atoms, 18 k-points, bands at 12 k-points): 42 s on 4 vCPUs (AMD EPYC).", "r²SCAN+SOC single point with band energies (20 atoms, 18 k-points, with a search for the band edges over many further k-points): 29 s on 16 vCPUs (AMD EPYC).", "Together these used 27 vCPU-minutes."]}}